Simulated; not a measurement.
{"formula": "LiGe2N3", "space_group": "Cmc2_1", "property": "elastic stiffness", "method": {"name": "r²SCAN, from the stresses under strains of about 1% with the atoms relaxed, at 0 K", "program": "dft", "known_error": "In our tests of r²SCAN on semiconductors and insulators without moments, the bulk modulus was typically 6% from the measured one (167 crystals), and the shear modulus 4%, mostly too high (57)."}, "notes": ["The constants are the independent ones, in Voigt's notation, with x along a and y in the plane of a and b.", "The first three moduli are a polycrystal's, as Hill's means of Reuss's and Voigt's bounds, and they give the sound speeds and the Debye temperature. The hydrostatic bulk modulus is a single crystal's, in the limit of zero pressure. The minimum conductivity is Cahill's estimate of what vibrations alone would carry in the same solid fully disordered, at high temperature, and isn't the crystal's.", "An elastically stable crystal can still have unstable vibrations.", "The remaining notes are on the crystal's structure and ground state.", "The gap in r²SCAN is typically 20 to 30% too narrow, by our tests."], "values": {"bulk_modulus_GPa": 136, "shear_modulus_GPa": 94.6, "young_modulus_GPa": 230, "poisson_ratio": 0.22, "elastically_stable": true, "elastic_constants_GPa": {"C11": 271, "C12": 74.2, "C13": 66.2, "C22": 249, "C23": 54.6, "C33": 317, "C44": 102, "C55": 80.4, "C66": 82.2}, "density_g_per_cm3": 4.86, "hydrostatic_bulk_modulus_GPa": 135, "bulk_modulus_bounds_GPa": [135, 136], "shear_modulus_bounds_GPa": [93.5, 95.7], "universal_anisotropy_index": 0.13, "bulk_over_shear_modulus": 1.44, "young_moduli_along_x_y_z_GPa": [240, 224, 295], "linear_compressibilities_along_x_y_z_per_TPa": [2.39, 2.84, 2.17], "longitudinal_sound_speed_km_per_s": 7.34, "transverse_sound_speed_km_per_s": 4.41, "mean_sound_speed_km_per_s": 4.88, "debye_temperature_K": 652, "minimum_lattice_thermal_conductivity_W_per_m_K": 1.8}, "structure": {"cell": {"a": 9.542, "b": 5.514, "c": 5.046}, "sites": [["Li", "4a", 0, 0.158, 0], ["Ge", "8b", 0.1635, 0.3332, 0.4952], ["N", "4a", 0, 0.2016, 0.5971], ["N", "8b", 0.1874, 0.3518, 0.1269]], "relaxed_in": "r²SCAN", "starting_structure": "a calculated one from the Materials Project"}, "ground_state": {"method": "r²SCAN", "program": "dft", "energy_above_hull_meV_per_atom": 0, "magnetic_order": "none"}, "run_times": {"this_property": ["r²SCAN relaxation in a fixed cell for the elastic constants, 6 runs (12 atoms, 126 k-points): from 12 s (4 steps) to 19 s (5 steps) on 16 vCPUs (AMD EPYC), summing to 90 s.", "r²SCAN relaxation in a fixed cell for the elastic constants (12 atoms, 126 k-points, 2 steps): 14 s on 4 vCPUs (AMD EPYC).", "Together these used 25 vCPU-minutes."]}}